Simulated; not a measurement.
{"formula": "CsBi4Te6", "space_group": "C2/m", "property": "relaxed structure and ground state", "method": {"name": "PBE0", "program": "dft", "in_general": "The crystal is relaxed with density functional theory in a plane-wave PAW code, using PBE0, a hybrid functional with a quarter of exact exchange, with spin. DFT starts from a learned potential's guess (PET-MAD or PET-OMat) where that lies near the starting structure, and from the starting structure too where the guess goes far. A few collinear magnetic orders are tried wherever a moment survives, and the relaxation keeps the starting symmetry unless such an order lowers it. All this is at 0 K, for perfectly ordered crystals, without zero-point energy, spin–orbit coupling, a Hubbard U or long-range dispersion forces. Here r²SCAN relaxes each crystal first and searches its magnetic orders. PBE0 then relaxes it again on a coarser k-mesh, and its energy is corrected to the usual mesh by the change that r²SCAN shows between the two. In HSE06, where we tested it, that leaves an error of about 2 meV per atom in an insulator, and up to 20 in a metal. Where both functionals give a crystal no moments and a gap of over 0.15 eV, and r²SCAN shows that the coarser mesh displaces its structure, that is corrected in the same way.", "caveats": ["PBE0 is meant for wide gaps. In our tests, those that it put under 5 eV were 0.5 eV too wide on average, though ZnO's and AgCl's were a little too narrow.", "Spin–orbit coupling, which is left out, may narrow or close this gap. In our tests on 266 insulators with bismuth, pooled over methods from PBE and r²SCAN to hybrids and G₀W₀, it took 0.45 eV off the gap in the median, and up to 1.7."]}, "structure": {"cell": {"a": 52.354, "b": 4.404, "c": 14.734, "beta": 100.09}, "sites": [["Cs", "4i", 0.057, 0, 0.0239], ["Cs", "4i", 0.3126, 0, 0.9834], ["Bi", "4i", 0.0156, 0, 0.3019], ["Bi", "4i", 0.0412, 0, 0.6431], ["Bi", "4i", 0.1373, 0, 0.2628], ["Bi", "4i", 0.1642, 0, 0.596], ["Bi", "4i", 0.2653, 0, 0.246], ["Bi", "4i", 0.287, 0, 0.5857], ["Bi", "4i", 0.3858, 0, 0.2183], ["Bi", "4i", 0.4097, 0, 0.5503], ["Te", "4i", 0.0829, 0, 0.3019], ["Te", "4i", 0.1068, 0, 0.6069], ["Te", "4i", 0.1233, 0, 0.9194], ["Te", "4i", 0.2039, 0, 0.2663], ["Te", "4i", 0.2251, 0, 0.576], ["Te", "4i", 0.2393, 0, 0.8917], ["Te", "4i", 0.3241, 0, 0.2583], ["Te", "4i", 0.3447, 0, 0.5644], ["Te", "4i", 0.3751, 0, 0.8732], ["Te", "4i", 0.4422, 0, 0.2157], ["Te", "4i", 0.4651, 0, 0.5254], ["Te", "4i", 0.4903, 0, 0.8381]], "relaxed_in": "PBE0", "starting_structure": "a measured one from the Crystallography Open Database", "before_relaxation": {"space_group": "C2/m", "cell": {"a": 51.68, "b": 4.385, "c": 14.458, "beta": 101.48}, "sites": [["Cs", "4i", 0.0544, 0, 0.0091], ["Cs", "4i", 0.313, 0, 0.984], ["Bi", "4i", 0.015, 0, 0.2875], ["Bi", "4i", 0.0395, 0, 0.636], ["Bi", "4i", 0.1362, 0, 0.2502], ["Bi", "4i", 0.1627, 0, 0.5917], ["Bi", "4i", 0.2647, 0, 0.2411], ["Bi", "4i", 0.2876, 0, 0.5888], ["Bi", "4i", 0.3856, 0, 0.2222], ["Bi", "4i", 0.4115, 0, 0.5632], ["Te", "4i", 0.0799, 0, 0.2845], ["Te", "4i", 0.1043, 0, 0.6001], ["Te", "4i", 0.1235, 0, 0.921], ["Te", "4i", 0.202, 0, 0.2563], ["Te", "4i", 0.2249, 0, 0.5766], ["Te", "4i", 0.2396, 0, 0.9015], ["Te", "4i", 0.3245, 0, 0.2572], ["Te", "4i", 0.3467, 0, 0.5726], ["Te", "4i", 0.3772, 0, 0.891], ["Te", "4i", 0.4426, 0, 0.2194], ["Te", "4i", 0.4678, 0, 0.5388], ["Te", "4i", 0.4924, 0, 0.8594]]}}, "values": {"volume_Å3_per_atom": 38.0, "density_g_per_cm3": 6.89, "formation_energy_eV_per_atom": -0.417, "band_gap_eV": 1.38, "least_direct_gap_eV": 1.38, "magnetic_order": "none"}, "measured": ["Measured at an unlisted temperature: a = 51.680 Å, b = 4.385 Å, c = 14.458 Å and β = 101.48° (Lin et al., Dalton Transactions, 2016; COD 7039715). The relaxed volume is 4.2% larger. In the measured cell, the relaxed fractional coordinates put the farthest atom 0.30 Å from its measured place. One Cs atom's 10 nearest Te in the measured crystal lie at a mean of 4.06 Å, and in the relaxed one the same atoms lie at a mean of 4.23 Å. Either the calculation or the measurement may be at fault, since published coordinates are often much less sure than the cell."], "notes_on_the_results": {"notes": ["Relaxed CsBi₄Te₆: space group C2/m, 44 atoms in the primitive cell, 38.00 Å³ per atom, 6.89 g/cm³", "Neighbours: Cs1 has 10 Te at 4.04 to 4.60 Å and 2 Cs at 4.40 Å. Cs2 has 9 Te at 3.84 to 4.24 Å. Bi1 has 5 Te (2 at 3.00, 2 at 3.38 and 1 at 3.52 Å) and 1 Bi at 3.22 Å. Bi2 has 5 Te (2 at 3.05, 2 at 3.29 and 1 at 3.57 Å) and 1 Bi at 3.22 Å. Bi3 has 6 Te (3 at 2.97 to 3.01 and 3 at 3.37 to 3.47 Å). Bi4 and Bi6 have 6 Te at 3.04 to 3.25 Å [BiTe₆ octahedron, angles 84 to 94°]. Bi5 and Bi8 have 6 Te at 2.97 to 3.45 Å [BiTe₆ octahedron, uneven bonds, angles 81 to 96°]. Bi7 has 6 Te (3 at 2.96 to 2.98 and 3 at 3.36 to 3.38 Å). Te1 has 4 Bi (1 at 3.01, 2 at 3.07 and 1 at 3.52 Å) and 1 Cs at 4.08 Å. Te2, Te5 and Te8 have 6 Bi at 3.04 to 3.57 Å. Te3, Te6 and Te9 have 2 Bi at 2.97 to 2.98 Å (95 to 96° apart) and 3 Cs at 3.84 to 4.23 Å. Te4 has 4 Bi (2 at 3.08, 1 at 3.28 and 1 at 3.47 Å) and 2 Cs at 4.24 Å. Te7 has 4 Bi (1 at 3.05, 2 at 3.06 and 1 at 3.38 Å) and 1 Cs at 3.99 Å. Te10 has 3 Bi (1 at 2.96 and 2 at 3.05 Å) and 2 Cs at 4.17 Å. Te11 has 5 Bi (1 at 2.99, 2 at 3.29 and 2 at 3.38 Å). Te12 has 2 Bi at 3.00 Å (95° apart) and 4 Cs (2 at 4.11 and 2 at 4.60 Å).", "DFT ends in this structure both from the starting structure and from a learned potential's guess. Those two relaxations were in r²SCAN, from whose result PBE0 went on.", "Formation energy: −0.417 eV per atom, from bcc Cs (space group Im-3m), rhombohedral Bi (space group R-3m) and trigonal Te (space group P3_121).", "Magnetism: no moments.", "r²SCAN had relaxed the crystal to 38.24 Å³ per atom.", "Band gap (PBE0): 1.38 eV, direct, at Γ. Spin–orbit coupling, which is left out, may narrow or close this gap. In our tests on 266 insulators with bismuth, pooled over methods from PBE and r²SCAN to hybrids and G₀W₀, it took 0.45 eV off the gap in the median, and up to 1.7. On this structure r²SCAN's gap is 0.66 eV, and direct. PBE0 is meant for wide gaps. In our tests, those that it put under 5 eV were 0.5 eV too wide on average, though ZnO's and AgCl's were a little too narrow."]}, "run_times": {"this_calculation": ["The learned potential PET-MAD, first guess at the structure, which DFT may not use (44 atoms): 12 s on 4 vCPUs (AMD EPYC).", "r²SCAN single point, 3 runs (44 atoms): from 27 s (10 k-points, spin-polarised) to 1.8 min (80 k-points) on 16 vCPUs, summing to 3.4 min.", "r²SCAN single point (44 atoms, 5 k-points): 77 s on 4 vCPUs (Intel Xeon).", "r²SCAN relaxation, 3 runs (44 atoms): from 49 s (40 k-points, 2 steps) to 2.9 min (40 k-points, 7 steps) on 16 vCPUs (AMD EPYC), summing to 5.0 min.", "PBE0 relaxation (44 atoms, 5 k-points, 9 steps): 6.0 min on 32 vCPUs (AMD EPYC).", "r²SCAN single point with band energies, 3 runs (44 atoms, 40 k-points): from 76 s (bands at 25 k-points) to 97 s (bands at 37 k-points) on 16 vCPUs, summing to 4.2 min.", "PBE0 single point (44 atoms, 10 k-points): 1.8 min on 32 vCPUs (AMD EPYC).", "PBE0 single point with band energies (44 atoms, 10 k-points, bands at 3 k-points): 3.1 min on 32 vCPUs (AMD EPYC).", "Together these used 9.2 vCPU-hours."]}}